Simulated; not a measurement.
{"formula": "TiPd12Sb3", "space_group": "P4/mmm", "property": "electric field gradients and quadrupole couplings", "method": {"name": "r²SCAN", "program": "dft", "known_error": "In our tests on 74 crystals, 83 quadrupole couplings of various elements lay typically 10% from the measured ones, and within 25% four times in five, though small ones can be far off."}, "notes": ["Spin–orbit coupling is left out, which can move the gradients at and beside Sb. In our tests it moved some heavy elements' by next to nothing, and Bi's in Bi₂Se₃ by over half."], "caution": "Some of these results are doubtful; see the notes after them.", "values": {"sites": null}, "structure": {"cell": {"a": 3.988, "c": 15.978}, "sites": [["Ti", "1a", 0, 0, 0], ["Pd", "1c", 0.5, 0.5, 0], ["Pd", "1d", 0.5, 0.5, 0.5], ["Pd", "2h", 0.5, 0.5, 0.2455], ["Pd", "4i", 0, 0.5, 0.1169], ["Pd", "4i", 0, 0.5, 0.3726], ["Sb", "1b", 0, 0, 0.5], ["Sb", "2g", 0, 0, 0.2464]], "relaxed_in": "r²SCAN", "starting_structure": "a calculated one from the Alexandria database"}, "ground_state": {"method": "r²SCAN", "program": "dft", "energy_above_hull_meV_per_atom": 58, "magnetic_order": "none"}, "notes_on_the_results": {"notes": ["The gradients are for atoms at rest. Vzz is the tensor's principal value of largest size, in 10²¹ V/m², and η its asymmetry. C_Q is the size of eQVzz/h, for ¹²¹Sb, which has spin 5/2 and Q = −543 mb (Stone, IAEA, INDC(NDS)-0833, 2021). A site's number counts its element's sites in the structure's order. None is given as a value, since a gradient at Sb didn't settle.", "The gradient at Sb1 didn't settle, since its Vzz of about +0.06 changes by 0.05 on a coarser mesh of k-points.", "At Sb2, Vzz = +1.45 along c and η = 0, so ¹²¹Sb has C_Q = 19.0 MHz and its highest NQR line at 5.71 MHz. A coarser mesh of k-points changes it by 6%.", "By Löwdin's projections, Sb2's p orbital along the axis of Vzz holds 1.07 electrons, and the two across it 1.07 each on average. These counts move charge from anions to cations, so they compare only between sites with like neighbours, and to about 0.03 electron. In our tests an imbalance of under 0.2 electron followed the gradient poorly.", "Vzz at other sites: Ti +0.42, Pd1 −8.23, Pd2 −9.32, Pd3 −9.05, Pd4 −9.15, Pd5 −9.12.", "At another element's site that isn't called unsure, a coarser mesh of k-points may change the gradient by up to a quarter, or by 0.04 × 10²¹ V/m² where it is small."]}, "run_times": {"this_property": ["r²SCAN single point with electric field gradients (16 atoms, 726 k-points): 24 s on 16 vCPUs (Intel Xeon).", "r²SCAN single point with electric field gradients (16 atoms, 324 k-points): 51 s on 4 vCPUs (Intel Xeon).", "r²SCAN single point (16 atoms, 864 k-points): 56 s on 16 vCPUs (Intel Xeon).", "Together these used 25 vCPU-minutes."]}}